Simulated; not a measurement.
{"formula": "CsBiO2", "space_group": "C2/c", "property": "Seebeck coefficient against doping and temperature", "of": {"carriers": "electrons"}, "method": {"name": "Boltzmann equation at a constant relaxation time, on HSE06's bands with spin–orbit coupling, as our own script fitted them to its levels and r²SCAN's", "program": "The DFT code and BoltzTraP2 26.3.1", "known_error": "In our only tests with gaps over 1 eV in r²SCAN, on three oxides and TiCoSb, whose gaps reach 2.2 eV, it fell short of all 14 measured coefficients, typically by a third."}, "notes": ["BoltzTraP2 interpolated the bands from 213 k-points that symmetry leaves distinct, and misses further points near the edges by about 1 meV.", "Each mass is that of one parabolic band with as many electrons and the same conductivity or Seebeck coefficient.", "The values without an axis are for grains of all orientations side by side. In so low a symmetry the axes are the conductivity's principal ones, which are found anew at each doping and temperature.", "While one sign of carrier conducts, the coefficient depends on how the relaxation time changes with energy, and not on its length. The second set of values has scattering in proportion to the density of states, which in doped crystals missed measurements by more, nearly always falling short, and sometimes had the wrong sign.", "The highest power factor is sought among the dopings of 10¹⁷ to 10²¹ per cm³ that give the coefficient the carriers' own sign, and leave the Fermi level within 0.5 eV of the gap.", "Doping only moves the Fermi level in the static crystal's bands, which is crude at 10²¹ per cm³. Phonon drag and polarons are left out, and whether the crystal can be so doped or so heated isn't calculated."], "values": {"net_doping_per_cm3": [1e+18, 1e+19, 1e+20, 1e+21], "seebeck_coefficient_microvolt_per_K": {"300 K": [-573, -376, -191, -58], "600 K": [-669, -471, -276, -100], "900 K": [-714, -516, -319, -129]}, "seebeck_coefficient_with_scattering_by_density_of_states_microvolt_per_K": {"300 K": [-514, -318, -142, -52], "600 K": [-619, -422, -232, -88], "900 K": [-678, -480, -286, -115]}, "seebeck_coefficient_by_axis_microvolt_per_K": {"best conducting": {"300 K": [-576, -380, -195, -59], "600 K": [-673, -475, -280, -101], "900 K": [-716, -518, -321, -130]}, "second": {"300 K": [-569, -372, -184, -55], "600 K": [-660, -462, -268, -96], "900 K": [-707, -509, -312, -127]}, "third": {"300 K": [-572, -376, -196, -61], "600 K": [-677, -479, -285, -104], "900 K": [-721, -523, -325, -132]}}, "conductivity_over_relaxation_time_1e18_per_ohm_m_s": {"300 K": [0.024, 0.24, 2.4, 23], "600 K": [0.023, 0.23, 2.3, 22], "900 K": [0.022, 0.22, 2.2, 21]}, "conductivity_over_relaxation_time_by_axis_1e18_per_ohm_m_s": {"best conducting": {"300 K": [0.029, 0.29, 2.9, 30], "600 K": [0.029, 0.29, 2.9, 29], "900 K": [0.029, 0.29, 2.9, 28]}, "second": {"300 K": [0.029, 0.29, 2.8, 24], "600 K": [0.026, 0.26, 2.6, 23], "900 K": [0.024, 0.24, 2.4, 22]}, "third": {"300 K": [0.014, 0.14, 1.3, 15], "600 K": [0.014, 0.14, 1.4, 14], "900 K": [0.014, 0.14, 1.4, 14]}}, "fermi_level_above_the_conduction_band_bottom_eV": {"300 K": [-0.11, -0.05, 0.03, 0.18], "600 K": [-0.27, -0.15, -0.02, 0.17], "900 K": [-0.46, -0.28, -0.09, 0.15]}, "conductivity_mass_in_electron_masses": {"300 K": [1.2, 1.2, 1.2, 1.2], "600 K": [1.2, 1.2, 1.2, 1.3], "900 K": [1.3, 1.3, 1.3, 1.3]}, "seebeck_mass_in_electron_masses": {"300 K": [1.8, 1.9, 1.9, 2.0], "600 K": [1.9, 1.9, 2.0, 1.8], "900 K": [1.8, 1.8, 1.8, 1.7]}, "highest_power_factor_over_relaxation_time_1e10_W_per_m_K2_s": {"300 K": 10, "600 K": 26, "900 K": 38}, "doping_at_that_power_factor_per_cm3": {"300 K": 4e+20, "600 K": 5e+20, "900 K": 6e+20}, "seebeck_coefficient_at_that_power_factor_microvolt_per_K": {"300 K": -103, "600 K": -150, "900 K": -166}, "gap_of_these_bands_eV": 3.31}, "structure": {"cell": {"a": 8.308, "b": 9.403, "c": 5.976, "beta": 122.69}, "sites": [["Cs", "4e", 0, 0.1417, 0.25], ["Bi", "4e", 0, 0.5869, 0.25], ["O", "8f", 0.1752, 0.4469, 0.208]], "relaxed_in": "r²SCAN", "starting_structure": "a calculated one from the Materials Project"}, "ground_state": {"method": "r²SCAN", "program": "dft", "energy_above_hull_meV_per_atom": 0, "magnetic_order": "none"}, "notes_on_the_results": {"notes": ["The bands are r²SCAN's, corrected by a fit to HSE06's own levels at 48 k-points. Near the edges the fit misses a point that is left out of it by about 1 meV, on average.", "The bands have a gap of 3.31 eV, against a gap of 2.65 eV in r²SCAN with spin–orbit coupling.", "Within 0.3 eV of their bottom, the conduction bands have minima at a point near k = (0.11, 1, 0.08) (2 valleys). Here k is in the reciprocal axes of the conventional cell. Valleys with a barrier of under 15 meV between them count as one.", "The remaining notes are on the crystal's structure and ground state.", "Without spin–orbit coupling, a wide gap in r²SCAN of an oxide of Bi is typically within about 10% of the measured edge of absorption."]}, "run_times": {"this_property": ["r²SCAN+SOC single point with band energies, 3 runs (8 atoms, 48 k-points): from 9 s (bands at 14 k-points) to 27 s (bands at 169 k-points) on 16 vCPUs (AMD EPYC), summing to 52 s.", "Gaussian-process model of a hybrid's correction to the bands, 3 runs: 1 s each on 4 vCPUs, summing to 3 s.", "HSE06+SOC single point with band energies, 2 runs (8 atoms, 36 k-points, light settings): 62 s (bands at 15 k-points) and 82 s (bands at 19 k-points) on 16 vCPUs (AMD EPYC).", "BoltzTraP2, band interpolation and Boltzmann transport (8 atoms, 6 bands, 213 irreducible k-points): 4 s on 4 vCPUs (AMD EPYC).", "BoltzTraP2, band interpolation and search for valleys (8 atoms, 6 bands, 213 irreducible k-points): 2 s on 4 vCPUs (AMD EPYC).", "Together these used 53 vCPU-minutes."]}}